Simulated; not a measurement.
{"film": "amorphous InGaZnO₄ of low density (4.75 g/cm³)", "defect": "a doubly ionised oxygen vacancy", "series": "Oxygen vacancies in whole cells of amorphous In–Ga–Zn oxides, from film to film", "method": "Plane-wave PAW DFT in our DFT code, at the one k-point (¼, ¼, ¼) and at the film's own fixed lattice. r²SCAN found the structures, with the middle of a smooth cutoff at 330 eV in the searches and then at 540 eV. HSE06, DD-PBE0 and HISS are single points at those structures, at 510 eV. DD-PBE0 has 1/ε∞ = 0.337 of exact exchange, by the film's calculated ε∞, and HISS is a double range-separated hybrid. An even number of electrons was relaxed without spin, and then tested for a lower magnetic state in r²SCAN, but not in the hybrids. \"HSE06, relaxed\" has each structure converged again in HSE06. The search alone was at the k-point (½, ½, ½). A site is named by the metals about its O in the perfect film. A vacancy's site is the O's place that is left over when all O are matched to those by the least movement. The vacancy was relaxed at every O, and again with each near O halfway into it. Further starts came from a learned potential, which relaxed nine hard shakes at every O, and annealed the 16 lowest sites for 16 ps at up to 900 K. The neutral vacancy was relaxed at every O and about the lowest ionised forms, with metals drawn together, but had no anneal of its own, which may raise the level. A neutral form counts only if it keeps its electrons, though one that gives them to the conduction band may lie lower. A minimum or a hop wasn't kept if its atoms that move over 0.5 Å (16 or more, for a neutral form) form a chain across the cell, and so join their own images. A glass can relax for good when it's disturbed. So at low or limiting minima the defect was undone and the film relaxed, and any gain of over 0.05 eV was added back there, and at each minimum that is nearer to that film than to the first. That test can miss a gain, so a low site may still owe some of its depth to one. It can also find a gain that a form hadn't taken, which puts that form too high. A vacancy's O was put back in its own place and in other holes, 24 of them for the lowest sites. A minimum's chain across the cell was counted from the first film. But once the search had ended, up to two refused minima of charge +2 were tested further, if they lay over 0.05 eV under the lowest and had no chain as counted from a film that had relaxed for good. Each was kept if it stayed that low after more tests for a gain, and also after allowing for its change against plain vacancies in a cell four times as large. A gain that those tests found was also added back at any kept minimum that is nearer to its film than to every earlier one. The table's energies are r²SCAN single points at 540 eV on the search's structures. An O's lowest minimum may also be one that the search for hops came upon, and the low sites were searched hardest. The cell's lowest were relaxed again at 540 eV. A linear fit of ours, of the hybrids' energies to interatomic distances, then picked any further minima of charge +2 that a hybrid might put under the lowest, and up to three of those were converged too. One was passed over if it lay in another relaxed film, or if its own or a neighbour's undoing showed a gain in r²SCAN, or by that fit one of over half its depth in a hybrid. No value is the fit's. A formation energy has the Fermi level at the same method's conduction edge, with the atoms at rest, counts O from ½O₂ and H from ½H₂, and has Kumagai and Oba's correction for a charge's images, as the mean over the cell's converged structures at that charge. The level is the Fermi level at which the lowest forms that were found at the two charges tie, wherever they lie in the cell. It's counted from that edge, so one in the gap is negative. Lengths, charges and harmonic wavenumbers are r²SCAN's. In, Ga and Zn count as bonded to O within 2.65, 2.35 and 2.5 Å, and to H within 2.45, 2.2 and 2.25. A bond to O is broken or made if it passes that by 0.15 Å on both sides.", "film's_making": "The film is modelled by 8 cubic, periodic and stoichiometric cells of 168 atoms, with no surface and no hydrogen of their own. A learned potential cooled each from a melt, at 10 K/ps from 1,900 to 700 K, in a swollen box that it then released, which left it less dense, with wider voids. r²SCAN relaxed the cells to zero pressure, though a cube keeps a shear stress of about 1 GPa, and aged them: it put a vacancy (neutral, and +2) or a proton at each O, or a hydride beside each metal atom, relaxed, undid that and relaxed again, and kept any form that was over 0.04 eV lower with no O–O or metal–metal bond. A wider search can still find lower ones. A sputtered or ALD film isn't made so, and its structure may differ.", "known_errors": "In six cells of different compositions, r²SCAN's search for the ionised vacancy went on with more starts at every O, about 65% more hops and a longer anneal at 1,000 K, which lowered the lowest site in two, by 0.05 and 0.15 eV (2 and 10% of the long-range barrier). None of those cells was of lowered density. A minimum that is nearer to several relaxed films than to the first takes the greatest of their gains, which may be too much. At the search's own sites every method takes r²SCAN's gain, which the lowest has in about a third of the cells. Some of a site's depth in a hybrid may be a gain of the film's that r²SCAN lacks. The remaining tests were of defects at single sites in such films. Forms in five compositions were relaxed again in cells eight times as large, in r²SCAN at the lower cutoff and with no new search. Some bare vacancies then gave their electrons to the band, and fell by 0.4 to 1.5 eV (30% of r²SCAN's gap or more), so the small cell can hold forms that a film wouldn't. They were all three neutral ones whose filled level lay within 0.3 eV of the conduction edge, three of 13 from there to 0.7, and seven of nine at +1 within 0.6, but none of 13 deeper forms. With electrons kept at the defect, 39 levels moved by 0.05 eV (root mean square; 4% of that gap), and 81 formation energies by 0.06, but 20 others, in which more than five atoms move over 0.5 Å, by 0.18 (15%). At the same structures, 16 r²SCAN levels differed in VASP by 0.04 eV, and 40 formation energies by 0.07 (root mean squares; 3 and 5% of the gap). From each method's conduction edge, 29 levels lay on average 0.57 eV higher in r²SCAN than in the RPA with G₀W₀'s edge, and 0.40 higher in HSE06 (19 and 14% of G₀W₀'s gap). DD-PBE0's and HISS's differed from the RPA's by 2 and 5% of it (root mean squares), though their gaps are 17% wider.", "lab_check": "We found no measured thermodynamic level or formation energy of this defect in an amorphous film, so those and their trends with composition are unchecked. In crystalline ZnO, each method makes the vacancy deep, with no stable +1 charge, as is observed. Its filled level's depth there was 32% (1.0 eV) less than its absorption peak's energy in HSE06, which misses our bar of 0.8 eV, and 9 to 11% less in DD-PBE0 and HISS. With no bar set, 53 neutral vacancies' filled levels in amorphous InGaZnO₄ were compared with the mean optical depths of states in two sorts of transistor, which were put down to vacancies only by comparison with DFT. On average HSE06's were 17 and 31% too shallow, DD-PBE0's 36 and 13% too deep, and HISS's within 15%. HSE06's gap of amorphous InGaZnO₄ is 21% under measured ones, and DD-PBE0's and HISS's are 8 to 9% over.", "cell": {"name": "cell 7", "atoms": "In24 Ga24 Zn24 O96", "side_Å": 13.74, "film's_density_g/cm³": 4.75, "defects_per_cm³": "4e+20"}, "table_in_r²SCAN": {"columns": "the O that was taken out and its metals; after a plain relaxation, the O whose place is vacant, the furthest move of an atom in Å and the energy; and the energy of the lowest minimum that was found with the first O's place vacant. Energies are in eV, over the table's lowest.", "rows": ["72 InGa2 72 0.9 2.01 2.01", "73 InGa2Zn 73 0.7 2.42 2.23", "74 Ga3Zn 74 0.9 1.51 1.51", "75 In2Ga 75 1.4 1.46 0.94", "76 InGaZn2 76 1.3 1.50 1.28", "77 In2Ga 77 1.1 1.59 1.56", "78 Ga2Zn2 78 0.8 1.48 1.39", "79 In2Zn 79 0.6 0.66 0.32", "80 In2GaZn 80 0.8 2.28 2.28", "81 InGaZn2 81 1.2 2.15 1.55", "82 Ga2Zn 82 1.3 0.52 0.00", "83 In2GaZn 83 0.5 0.91 0.76", "84 InZn2 84 0.9 2.02 2.02", "85 InGaZn 119 2.2 1.58 2.37", "86 Ga2Zn 86 1.3 2.31 2.31", "87 Ga3 130 2.7 2.37 none", "88 InGaZn2 88 0.7 1.88 1.70", "89 In2Zn 89 0.8 3.06 3.06", "90 InGa2 90 0.7 1.83 1.42", "91 In2Ga 91 0.8 2.48 2.48", "92 InGaZn 92 1.3 2.16 0.54", "93 Zn3 93 1.3 1.04 1.04", "94 In2GaZn 94 0.6 2.23 2.18", "95 Ga2Zn 135 1.8 1.42 1.79", "96 InGaZn 96 0.9 2.34 1.94", "97 In2GaZn 115 2.6 0.59 0.78", "98 InGaZn 98 1.2 1.49 0.78", "99 GaZn2 120 1.8 1.30 none", "100 GaZn2 100 1.0 1.44 0.31", "101 InGaZn2 101 0.9 1.84 1.83", "102 GaZn2 102 1.2 1.81 1.81", "103 In2Zn 103 1.4 0.79 0.77", "104 InGa2 156 2.4 0.19 1.02", "105 InGaZn 105 1.0 1.53 1.01", "106 InGa2 106 0.9 1.50 0.92", "107 In2Ga 107 1.1 0.97 0.79", "108 Ga2Zn 108 1.4 1.49 1.49", "109 In2Zn 109 1.1 0.67 0.05", "110 In2GaZn 110 0.6 2.15 1.81", "111 In2Ga 111 1.0 1.26 1.26", "112 In3 139 2.3 0.68 none", "113 InZn2 113 1.5 0.94 0.54", "114 In2Zn 114 1.6 2.80 2.75", "115 InGaZn2 115 1.3 0.59 0.51", "116 Ga3 116 1.2 2.42 2.42", "117 In3Zn 117 1.0 2.12 2.12", "118 InGaZn 118 1.2 1.30 0.50", "119 InGaZn 119 1.3 0.93 0.23", "120 GaZn2 120 1.6 0.54 0.43", "121 InGaZn 121 0.6 2.52 2.38", "122 InGaZn 122 0.6 1.82 1.06", "123 In2Ga 123 1.1 1.53 1.53", "124 In3Ga 124 1.4 0.52 0.07", "125 InGa2 125 1.4 2.55 2.55", "126 In2Zn2 126 0.7 2.39 2.39", "127 In2Zn2 127 1.5 1.76 1.76", "128 InZn3 128 1.7 2.50 2.50", "129 In2Zn 129 0.8 1.82 0.85", "130 In2Ga 130 0.8 2.37 1.91", "131 InGa2 131 1.4 2.83 1.12", "132 InGaZn 132 0.6 2.39 2.39", "133 Ga2Zn 133 0.6 2.92 2.92", "134 In2Ga 134 1.1 2.33 2.33", "135 In2Zn 135 0.7 1.80 1.24", "136 In2Ga2 136 1.0 1.93 1.62", "137 In2Zn2 137 0.9 2.24 2.24", "138 Ga2Zn 138 1.0 2.56 2.56", "139 In2GaZn 139 0.8 0.68 0.68", "140 In2Ga 140 0.6 2.02 1.99", "141 InGaZn 141 1.4 1.38 1.03", "142 InGaZn 142 1.1 1.71 1.00", "143 Ga3 104 2.8 1.02 none", "144 In2Zn2 144 1.0 1.99 1.69", "145 InGaZn 145 0.6 1.72 1.21", "146 In2Zn 146 1.5 2.05 2.05", "147 InGaZn 147 0.7 1.74 1.74", "148 InGaZn 78 2.9 1.48 2.38", "149 InGaZn 149 1.5 2.31 2.31", "150 InGaZn 83 1.8 1.23 1.11", "151 InGa3 151 1.4 1.80 1.79", "152 InZn2 152 0.8 1.65 1.65", "153 In2Zn 153 1.3 0.63 0.63", "154 In2Ga 154 0.6 3.16 2.91", "155 Ga2Zn 155 1.0 2.22 2.16", "156 In3Ga 156 1.0 0.64 0.05", "157 In3Zn 157 0.5 1.92 1.92", "158 InGa2Zn 122 2.8 1.82 none", "159 In2GaZn 115 2.5 0.82 1.91", "160 In2Ga 160 0.6 1.71 1.70", "161 In2Zn2 161 0.9 2.32 2.27", "162 In2Zn2 162 0.6 1.74 1.74", "163 Ga2Zn 78 1.7 1.39 2.17", "164 InGaZn2 164 1.4 0.97 0.74", "165 In2Ga 165 1.1 2.24 2.24", "166 InGa2 166 1.7 2.37 2.37", "167 InGaZn 167 0.6 2.04 2.04"], "after_a_plain_relaxation": {"mean_eV": 1.71, "standard_deviation_eV": 0.66, "mean_by_metals_eV": {"GaZn2": "1.27 at 4 sites", "In2GaZn": "1.38 at 7 sites", "InGaZn2": "1.49 at 6 sites", "InZn2": "1.54 at 3 sites", "In2Zn": "1.58 at 9 sites", "InGaZn": "1.76 at 18 sites", "Ga2Zn": "1.85 at 8 sites", "InGa2": "1.90 at 7 sites", "In2Ga": "1.93 at 12 sites", "Ga3": "1.94 at 3 sites", "In2Zn2": "2.07 at 6 sites"}}}, "cell's_gap_eV": {"r²SCAN": 1.6, "HSE06": 2.69, "DD-PBE0": 4.22, "HISS": 3.55, "HSE06, relaxed": 2.76}, "lowest_at_charge_+2": [{"site": "O 82 (Ga2Zn)", "its_metals_in_the_perfect_film_(and_how_many_O_each_has)": "Ga at 1.78 Å (4 O), Ga at 1.83 Å (5 O), Zn at 1.98 Å (4 O)", "film's_change": {"furthest_move": "Zn by 1.61 Å", "move_over_0.5_Å": "3 Zn, 2 In, 1 Ga and 8 O", "bonds_broken": "4 In–O, 3 Ga–O and 2 Zn–O", "bonds_made": "3 In–O, 2 Ga–O and 4 Zn–O"}, "atoms_within_3.5_Å_xyz": "Zn -0.55 -1.56 -0.63; Ga 1.96 0.05 0.60; O 1.46 -1.41 -0.54; O -2.31 -0.07 -0.14; O 1.41 1.88 0.76; O -0.33 -1.23 -2.56; O 1.89 0.93 -2.10; O -1.34 1.71 2.04; O 2.05 -0.87 2.15; Ga -2.57 1.64 0.61; O -1.52 -2.67 0.49; Ga 1.43 -0.66 -2.94; Zn -2.67 -1.47 1.39; Ga 0.19 2.77 2.00", "formation_energy_eV": {"r²SCAN": 2.5, "HSE06": 2.8, "DD-PBE0": 4.3, "HISS": 4.01, "HSE06, relaxed": 2.85}}, {"site": "O 109 (In2Zn)", "its_metals_in_the_perfect_film_(and_how_many_O_each_has)": "Zn at 1.82 Å (3 O), In at 2.07 Å (6 O), In at 2.12 Å (5 O)", "film's_change": {"furthest_move": "O by 1.63 Å", "move_over_0.5_Å": "7 O, 4 Zn and 1 Ga", "bonds_broken": "2 In–O, 2 Ga–O and 4 Zn–O", "bonds_made": "1 Ga–O and 5 Zn–O"}, "atoms_within_3.5_Å_xyz": "O -1.42 0.66 0.64; In -1.53 0.34 -1.44; Zn -0.18 2.10 0.74; O 0.26 -0.11 -2.25; In 1.84 -1.01 -1.33; O 2.44 -0.21 0.46; O -2.12 -1.82 -0.90; O -1.00 2.68 -1.01; O 1.32 -3.03 -0.95; O 1.12 2.77 1.81", "formation_energy_eV": {"r²SCAN": 2.55, "HSE06": 2.7, "DD-PBE0": 4.06, "HISS": 3.66, "HSE06, relaxed": 2.76}}], "lowest_at_charge_0,_from_214_starts": [{"site": "O 153 (In2Zn)", "trapped_electrons": {"of_the_highest_filled_level": "In with 4 O has 24% (and gains 0.66 e), In with 4 O has 18% (and gains 0.46 e)", "closest_of_those_metals": "In–In at 2.72 Å, against 3.37 in the perfect film"}, "film's_change": {"furthest_move": "Zn by 1.18 Å", "move_over_0.5_Å": "2 Zn, 4 O and 1 In", "bonds_broken": "1 Zn–O", "bonds_made": "2 In–O and 3 Zn–O"}, "atoms_within_3.5_Å_xyz": "In -1.44 0.41 0.62; In 0.39 -1.51 1.21; O -1.89 0.74 -1.42; O -1.68 2.49 0.66; Zn -0.66 1.13 -2.80; O 2.41 -2.02 0.58; O -0.29 -3.30 0.25; O 0.29 -0.47 -3.30; O -1.76 0.73 2.80", "formation_energy_eV": {"r²SCAN": 2.48, "HSE06": 2.45, "DD-PBE0": 2.69, "HISS": 3.01, "HSE06, relaxed": 2.45}}, {"site": "O 156 (In3Ga)", "trapped_electrons": {"of_the_highest_filled_level": "In with 3 O has 29% (and gains 0.81 e), In with 5 O has 9% (and gains 0.24 e)", "closest_of_those_metals": "In–In at 2.94 Å, against 3.65 in the perfect film"}, "film's_change": {"furthest_move": "In by 0.50 Å"}, "atoms_within_3.5_Å_xyz": "In -0.07 -0.83 1.46; In 1.22 -1.01 -1.17; Ga -1.98 -0.35 -1.08; O 1.59 1.15 -1.20; O -2.05 -1.24 0.53; O -1.90 1.42 -0.63; O -0.72 -0.94 -2.28; In 0.04 2.45 -0.86; O -0.15 2.87 1.09; O -0.35 0.49 3.05; O 2.81 -1.52 0.04; O 0.57 -3.28 -0.91", "formation_energy_eV": {"r²SCAN": 2.44, "HSE06": 2.22, "DD-PBE0": 2.37, "HISS": 2.59, "HSE06, relaxed": 2.21}}], "level_(+2/0)_from_the_conduction_edge_eV": {"r²SCAN": -0.03, "HSE06": -0.24, "DD-PBE0": -0.84, "HISS": -0.53, "HSE06, relaxed": -0.27}, "methods_agree_on_its_sign": true, "notes": ["In the search, the defect was undone at 50 minima of charge +2, and gains of up to 0.28 eV were added back at 21 of all 504.", "Of the minima that the fit picked, 3 were passed over for a likely gain of the film's, which wasn't added back."], "run_times": ["rough r²SCAN relaxations of a search, in our DFT code, 12 runs (167 atoms): 479 to 864 s each on 8 vCPUs (AMD EPYC, Intel Xeon).", "rough r²SCAN relaxations of a search, in our DFT code, 81 runs (167 to 168 atoms): 10 to 55 s each on one H200.", "rough r²SCAN relaxations of a search, in our DFT code, 19 runs (167 atoms): 23 to 50 s each on one H100.", "relaxations with a learned potential, and not DFT, 2 runs (167 atoms): 82 to 85 s each on one shared H100.", "anneals by molecular dynamics, and relaxations with a learned potential, and not DFT, 2 runs (167 atoms): 218 to 225 s each on one shared H100.", "r²SCAN single points at the search's sites, with the search for lower states, in our DFT code, 7 runs (167 atoms): 18 to 115 s each on one H200.", "r²SCAN relaxation and single point, in our DFT code, 10 runs (167 atoms): 12 to 24 s each on one H200.", "single points in HSE06, DD-PBE0, HISS, with the search for lower states, in our DFT code, 18 runs (167 to 168 atoms): 40 to 87 s each on one H200.", "HSE06 relaxation and single point, in our DFT code, 11 runs (167 to 168 atoms): 21 to 45 s each on one H200.", "r²SCAN relaxation and single point, in our DFT code (168 atoms): 15 s on one H100.", "single points in r²SCAN, HSE06, DD-PBE0, HISS, with the search for lower states, in our DFT code (168 atoms): 132 s on one H200.", "single points in HSE06, with the search for lower states, in our DFT code (168 atoms): 40 s on one H200.", "the whole cell's rough r²SCAN force constants, by finite differences, in our DFT code, 14 runs (167 atoms): 128 to 291 s each on one H200.", "r²SCAN saddle search and single point, in our DFT code, 7 runs (167 atoms): 14 to 20 s each on one H200.", "HSE06 saddle search and single point, in our DFT code, 7 runs (167 atoms): 35 to 88 s each on one H200.", "the molecule O₂ in each method, in our DFT code (2 atoms): 75 s on one H200."]}